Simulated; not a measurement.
{"formula": "PbZrO3", "space_group": "Cm", "property": "piezoelectric response", "method": {"name": "r²SCAN, from the Berry phases and stresses of strained cells, the Born charges and the vibrations at Γ, at 0 K", "program": "dft", "known_error": "In our tests of r²SCAN on three crystals like wurtzite, d₃₃ was 2 to 20% from the measured one, and a soft crystal's coefficients, or those whose electrons' and atoms' parts largely cancel, can be much further off."}, "notes": ["The coefficients are the independent ones of one domain, in Voigt's notation, with x along a and y in the plane of a and b. e is for a held strain, and d for a free crystal.", "The values leave out spin–orbit coupling.", "The remaining notes are on the crystal's structure and ground state.", "The gap in r²SCAN is typically 20 to 30% too narrow, by our tests.", "With spin–orbit coupling a gap in r²SCAN is usually too narrow, so it needn't be nearer the real one than the gap without."], "caution": "Some of these results are doubtful; see the notes after them.", "structure": {"cell": {"a": 8.392, "b": 8.266, "c": 4.203, "beta": 90.61}, "sites": [["Pb", "2a", 0, 0, 0], ["Pb", "2a", 0.4842, 0, 0.9489], ["Zr", "4b", 0.2134, 0.2504, 0.521], ["O", "2a", 0.1611, 0, 0.5524], ["O", "2a", 0.713, 0, 0.5792], ["O", "4b", 0.1873, 0.233, 0.0392], ["O", "4b", 0.4516, 0.2192, 0.5635]], "relaxed_in": "r²SCAN", "starting_structure": "a calculated one from the Alexandria database"}, "values": {"largest_longitudinal_e_C_per_m2": null, "largest_longitudinal_d_pC_per_N": null, "largest_shear_d_pC_per_N": null, "size_of_hydrostatic_d_pC_per_N": null, "largest_longitudinal_g_mV_m_per_N": null, "largest_thickness_coupling_k2_percent": null, "largest_shear_thickness_coupling_k2_percent": null, "largest_clamped_film_e31f_C_per_m2": null, "largest_harvesting_figure_GPa": null, "e_C_per_m2": null, "d_pC_per_N": null}, "ground_state": {"method": "r²SCAN", "program": "dft", "energy_above_hull_meV_per_atom": 38, "magnetic_order": "none"}, "notes_on_the_results": {"notes": ["No reliable coefficients were found. With the atoms free, the lowest eigenvalue of the elastic constants, which counts a shear's constant twice, is −1551.9 GPa. That rests on the vibration at 6 cm⁻¹, a small error in which would change it greatly, so the calculation can't tell whether the crystal is mechanically stable. The lowest eigenvalue belongs to a strain in the proportions ε₄ = 1, ε₆ = −0.7, with x along a and y in the plane of a and b. What the strained cells gave in r²SCAN follows. Those numbers are for a cell that is held in this shape, and don't count as results. Elastic constants, with the atoms free and no field: C₁₁ = 167, C₁₂ = 64.1, C₁₃ = 98.6, C₂₂ = 224, C₂₃ = 87.0, C₃₃ = 208, C₄₄ = −504, C₅₅ = 59.5, C₆₆ = −204, C₁₅ = 13.9, C₂₅ = 7.6, C₃₅ = 18.3 and C₄₆ = 395 GPa. Piezoelectric stress coefficients, with x along a and y in the plane of a and b: e₁₁ = 4.25, e₁₂ = −0.31, e₁₃ = −0.73, e₁₅ = −0.12, e₂₄ = −180.28, e₂₆ = 123.90, e₃₁ = 0.48, e₃₂ = −0.76, e₃₃ = −4.05 and e₃₅ = 0.91 C/m².", "The lowest vibration at Γ, at 6 cm⁻¹, is too near zero to tell whether the crystal would distort."]}, "run_times": {"this_property": ["r²SCAN DFPT Γ-point phonons, permittivity and Born charges with their ground state (10 atoms, 64 k-points, further k-points of its own for the field's response): 23 s on 16 vCPUs (AMD EPYC).", "r²SCAN DFPT Γ-point phonons with their ground state (10 atoms, 216 k-points): 40 s on 16 vCPUs (AMD EPYC).", "r²SCAN single point with Berry-phase polarisation, 9 runs (10 atoms, 150 k-points): 27 to 54 s each on 4 vCPUs (AMD EPYC), summing to 5.5 min.", "Together these used 39 vCPU-minutes."]}}